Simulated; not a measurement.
{"formula": "Sb2O2S", "space_group": "P2_1/m", "property": "Bader charges", "method": {"name": "r²SCAN+rVV10, with Bader's analysis of the density", "program": "our DFT code", "known_error": "In our tests on over 100 crystals, our DFT code's and VASP's mean charges of an element differed by 0.01 e in the median, and by about 0.3 e at most, in perchlorates, where our DFT code's match a calculation with all the electrons."}, "notes": ["Sites are numbered by element in the order of the structure's list, and are given only where an element's atoms differ by 0.05 e or more.", "A Bader charge is not an oxidation state: in a salt it's usually smaller, and in an alloy it also counts how the atoms share the space.", "Our own script averages the atoms' charges, and gives any maximum of the density on a bond between two like atoms of a non-metal or metalloid to those atoms.", "The values leave out spin–orbit coupling.", "The remaining notes are on the crystal's structure and ground state.", "The gap in r²SCAN+rVV10 is typically 20 to 30% too narrow, by our tests."], "values": {"mean_charges_e": {"Sb": 1.68, "O": -1.28, "S": -0.8}, "charges_of_unlike_sites_e": {"Sb1": 1.43, "Sb2": 1.93}, "mean_basin_volumes_Å3": {"Sb": 23.4, "O": 14.6, "S": 29.4}}, "structure": {"cell": {"a": 5.686, "b": 3.469, "c": 10.946, "beta": 101.26}, "sites": [["Sb", "2e", 0.0136, 0.25, 0.3105], ["Sb", "2e", 0.7531, 0.25, 0.9357], ["O", "2e", 0.1034, 0.25, 0.9349], ["O", "2e", 0.2408, 0.25, 0.1894], ["S", "2e", 0.7515, 0.25, 0.565]], "relaxed_in": "r²SCAN+rVV10", "starting_structure": "a calculated one from the Alexandria database"}, "ground_state": {"method": "r²SCAN+rVV10", "program": "our DFT code", "energy_above_hull_meV_per_atom": 117, "magnetic_order": "none"}, "notes_on_the_results": {"notes": ["The remaining notes are on the crystal's structure and ground state.", "Another structure of this formula, one built by analogy with a form of Bi₂O₂S, in space group Pnnm, whose strongest bonds, judged by their lengths, form a three-dimensional network, lies 28 meV per atom below the crystal."]}, "run_times": {"this_property": ["Our DFT code, r²SCAN+rVV10 single point with Bader charges (10 atoms, 210 k-points): 9 s on 16 vCPUs (AMD EPYC)."]}}